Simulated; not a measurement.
{"formula": "Y2MgSe4", "space_group": "Fd-3m", "property": "point defect", "of": {"defect": "Y on Mg's site"}, "method": {"name": "HSE06 supercell at one k-point, with the atoms held where r²SCAN+rVV10 left them after a search in PBEsol, and corrected for its size", "program": "VASP 6.6.1, with our DFT code for the band gap and the permittivities, and pydefect 0.10.1 for the correction", "known_error": "This sort of defect wasn't checked systematically, but donors' levels deeper than 0.1 eV were 0.3 eV from measured ones on average, and anion vacancies' 0.5 eV."}, "notes": ["Charges from +1 to −1 were calculated, in a supercell of 56 atoms whose images lie 11.6 Å apart. There, at one mean-value k-point, away from Γ, VASP relaxed nine defect structures with PBEsol, and then, with r²SCAN+rVV10, the best at each charge that the defect held. A relaxation stops, often at its first step in the second functional, once it is predicted to gain under 4 meV more in the first or 8 meV in the second, and that gain is counted. One that runs out of steps may have up to 50 meV left. The size correction (after Kumagai and Oba) uses a static permittivity of 12.1.", "Only the nearest neighbours are listed, so longer bonds may be left out.", "A shallow level's depth isn't the hybrid's own, since the model takes its mass and permittivity from the study in r²SCAN.", "The remaining notes are on the crystal's structure and ground state.", "The gap in r²SCAN+rVV10 is typically 20 to 30% too narrow, by our tests."], "caution": "Some of these results are doubtful; see the notes after them.", "values": {"host_band_gap_eV": 2.17, "stable_charges": [1, 0], "transition_levels": [{"charges": "+1/0", "above_valence_band_eV": 2.13, "below_conduction_band_eV": 0.04, "kind": "shallow donor"}]}, "structure": {"origin_choice": 2, "cell": {"a": 11.588}, "sites": [["Y", "16c", 0, 0, 0], ["Mg", "8b", 0.375, 0.375, 0.375], ["Se", "32e", 0.2459, 0.2459, 0.2459]], "relaxed_in": "r²SCAN+rVV10", "starting_structure": "a calculated one from the Materials Project"}, "ground_state": {"method": "r²SCAN+rVV10", "program": "our DFT code", "energy_above_hull_meV_per_atom": 7, "magnetic_order": "none"}, "notes_on_the_results": {"notes": ["VASP then ran HSE06 on two of the defect's structures and on the perfect cell, with the atoms held. Those are the states that were stable in r²SCAN or might become so, and the hybrid hasn't tested any other charge. The valence-band top is the perfect cell's highest level, moved by r²SCAN's step from its k-point to the true top, and the gap of 2.2 eV is HSE06's by our DFT code.", "As the Fermi level rises through the gap, the defect's charge goes from +1 to 0. (+1/0) is shallow: no deeper state of its electron was found, and a hydrogen-like model with a calculated band mass of 0.39 free-electron masses binds it by roughly 0.036 eV. No negative state was found to be stable in the gap.", "Counting from the valence-band top, the study from r²SCAN+rVV10's energies, in the same gap, has (+1/0) shallow, about 0.036 eV from the conduction-band bottom by a hydrogen-like model.", "At a charge of +1, it has 4 Se at 2.71 Å, where Mg had 4 Se at 2.59 Å.", "In HSE06 some of the charge is in a band at a charge of 0, so that state is left out.", "At a charge of −1 the extra electrons spread widely from each of the search's usual starting structures that settled in PBEsol, whose conduction band lies too low. So three distorted starting structures were relaxed again at a k-point where that band lies 0.68 eV higher. None gave a settled structure with those electrons localised in the gap. A DX centre isn't ruled out.", "These further numbers aren't settled. A state at a charge of 0 isn't counted, since some of the charge is in a band. If it is counted, then by HSE06's own states, at +1 and 0, (+1/0) lies 0.29 eV inside the conduction band. The energy of so spread an electron depends on the cell. At its one k-point, the perfect crystal's lowest empty level lies 0.46 eV above the conduction-band bottom, and the electron gains up to 0.08 eV by exchange with itself."]}, "run_times": {"this_property": ["Our DFT code, r²SCAN single point, 2 runs (14 atoms): 11 s (3×3×3 k-mesh) and 12 s (5×5×5 k-mesh) on 4 vCPUs (AMD EPYC).", "Our DFT code, r²SCAN single point with band energies, 3 runs (14 atoms): from 8 s (3×3×3 k-mesh, bands at 2 k-points) to 14 s (3×3×3 k-mesh, bands at 22 k-points) on 4 vCPUs (AMD EPYC), summing to 35 s.", "Our DFT code, HSE06 single point (14 atoms, 3×3×3 k-mesh): 29 s on 16 vCPUs (AMD EPYC).", "Our DFT code, r²SCAN DFPT Γ-point phonons, permittivity and Born charges with their ground state (14 atoms, 4×4×4 k-mesh, further k-points of its own for the field's response): 64 s on 16 vCPUs (AMD EPYC).", "pydefect, finite-size charge corrections, 9 runs: 2 s each on 4 vCPUs, summing to 18 s.", "Its runs, timed or not, include those on the perfect crystal, and the semilocal search for the defect's structures."]}}